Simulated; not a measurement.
{"material": "Si/Si₀.₇₅Ge₀.₂₅ on Si(110)", "family": "junctions of silicon, germanium and tin", "design": {"substrate": "Si", "face": "110", "first": "Si", "second": "Si0.75Ge0.25"}, "junction": "Si/Si₀.₇₅Ge₀.₂₅ on Si(110)", "substrate": "Si", "face": "110", "method": "VASP. Each layer is strained to the substrate's lattice and relaxed in r²SCAN+rVV10. Its band edges are HSE06's, plus the shift that spin–orbit coupling gives the valence edge in r²SCAN. A superlattice of the two, relaxed in r²SCAN, lines them up. An alloy's conduction edge is the centre of its lowest unfolded valley. Its valence edge comes from the centre of its cell's three top levels, split again by the standard three-band formula, with its parents' calculated splitting under this strain and the cell's own strength of spin–orbit coupling.", "check_against_measurements": {"summary": "Against 19 measured junctions on (001), the barrier for holes missed by 0.10 eV on average, which passed narrowly. Most were measured by only one laboratory each, 17 have pure silicon as one side, and only three differ in tin, by up to 10%. The four barriers for electrons all join silicon to alloys with at most 35% germanium, so those in germanium-rich or tin alloys are unchecked, as are junctions of germanium with its tin alloys, the (110) face and the gaps.", "properties": {"barrier for holes": {"bar": "met", "least_change_taken_as_resolved": "0.2 eV"}, "barrier for electrons": {"bar": "missed, with only four measured junctions against the six needed, though those were 0.05 eV off on average", "least_change_taken_as_resolved": "0.2 eV"}}}, "limits": "The atoms are at rest and the interfaces abrupt. Each layer is taken as coherent and uniform, whether or not it could be grown so. This method's gaps are mostly too small, by up to about 0.3 eV in cubic III–V compounds, 0.5 in cubic II–VI ones and 0.9 in ZnO, so it can close a narrow gap that is really open. Against the centre of the top levels in cells of 256 atoms, in r²SCAN without spin–orbit coupling, an alloy's valence edge was mostly within 0.04 eV, but up to 0.12 too low in alloys of very unlike anions, whose highest, partly localised level lay up to 0.18 above it. The small cell also mixes the valleys, so the conduction edge can lie 0.3 eV above the cell's lowest level, and is then uncertain by about 0.1.", "definition": "A barrier is the step in energy that a carrier meets in passing from the first layer into the second, as the mean of the superlattice's two interfaces. For electrons it is the second layer's conduction edge less the first's, and for holes the first layer's valence edge less the second's.", "barriers_eV": {"HSE06": {"electrons": 0.06, "holes": -0.262}, "HSE06 with spin–orbit coupling": {"electrons": 0.06, "holes": -0.276}}, "alignment_as_calculated": "of type II, with electrons in the first layer and holes in the second, whose edges lie 0.85 eV apart, though its smaller barrier is near enough to zero for the method's error to change the type", "first_layer": {"material": "Si", "cell": "four atoms", "unstrained_a_by_Vegards_law_A": 5.432, "mean_strain_in_plane_percent": 0.0, "strain_along_growth_axis_percent": -0.0, "mean_tensile_stress_in_plane_GPa": 0.0, "mean_bond_lengths_A": {"Si–Si": 2.352}, "band_gap_eV": {"HSE06": 1.138, "HSE06 with spin–orbit coupling": 1.123}, "HSE06_valleys_above_conduction_edge_eV": {"Δ": [-0.0, -0.0, 0.0], "X": [0.15, 0.15, 0.15], "L": [1.1, 1.1, 1.1, 1.1], "Γ": [2.18]}, "r2SCAN_splitting_of_top_two_valence_bands_eV": 0.0, "structure_before_relaxing": {"cell_A": [[3.841, 0.0, 0.0], [0.0, 5.432, 0.0], [0.0, 0.0, 3.841]], "symbols": ["Si", "Si", "Si", "Si"], "positions_A": [[0.0, 0.0, 0.96], [0.0, 1.358, 2.881], [1.92, 2.716, 2.881], [1.92, 4.074, 0.96]]}, "structure_after_relaxing": {"cell_A": [[3.841, 0.0, 0.0], [0.0, 5.432, 0.0], [0.0, 0.0, 3.841]], "symbols": ["Si", "Si", "Si", "Si"], "positions_A": [[0.0, 0.0, 0.96], [0.0, 1.358, 2.881], [1.92, 2.716, 2.881], [1.92, 4.074, 0.96]]}}, "second_layer": {"material": "Si0.75Ge0.25", "cell": "one special quasirandom structure of 32 atoms", "unstrained_a_by_Vegards_law_A": 5.486, "mean_strain_in_plane_percent": -0.98, "strain_along_growth_axis_percent": 0.31, "mean_tensile_stress_in_plane_GPa": -1.9, "mean_bond_lengths_A": {"Ge–Ge": 2.415, "Si–Ge": 2.379, "Si–Si": 2.346}, "band_gap_eV": {"HSE06": 0.936, "HSE06 with spin–orbit coupling": 0.907}, "HSE06_valleys_above_conduction_edge_eV": {"Δ": [0.09, 0.09, 0.0], "X": [0.18, 0.21, 0.06], "L": [0.98, 0.99, 0.82, 0.83], "Γ": [2.1]}, "splitting_of_top_two_valence_bands_from_its_parents_under_this_strain_eV": 0.058, "small_cells_own_highest_level_above_the_valence_edge_eV": -0.004, "structure_before_relaxing": {"cell_A": [[7.682, 0.0, 0.0], [0.0, 10.864, 0.0], [0.0, 0.0, 7.805]], "symbols": ["Si", "Si", "Si", "Ge", "Si", "Si", "Si", "Si", "Ge", "Si", "Si", "Si", "Ge", "Si", "Si", "Si", "Si", "Si", "Si", "Si", "Si", "Ge", "Ge", "Si", "Ge", "Si", "Ge", "Si", "Si", "Ge", "Si", "Si"], "positions_A": [[0.0, 0.0, 0.976], [0.0, 1.358, 2.927], [1.92, 2.716, 2.927], [1.92, 4.074, 0.976], [0.0, 0.0, 4.878], [0.0, 1.358, 6.829], [1.92, 2.716, 6.829], [1.92, 4.074, 4.878], [0.0, 5.432, 0.976], [0.0, 6.79, 2.927], [1.92, 8.148, 2.927], [1.92, 9.506, 0.976], [0.0, 5.432, 4.878], [0.0, 6.79, 6.829], [1.92, 8.148, 6.829], [1.92, 9.506, 4.878], [3.841, 0.0, 0.976], [3.841, 1.358, 2.927], [5.762, 2.716, 2.927], [5.762, 4.074, 0.976], [3.841, 0.0, 4.878], [3.841, 1.358, 6.829], [5.762, 2.716, 6.829], [5.762, 4.074, 4.878], [3.841, 5.432, 0.976], [3.841, 6.79, 2.927], [5.762, 8.148, 2.927], [5.762, 9.506, 0.976], [3.841, 5.432, 4.878], [3.841, 6.79, 6.829], [5.762, 8.148, 6.829], [5.762, 9.506, 4.878]]}, "structure_after_relaxing": {"cell_A": [[7.682, 0.0, 0.0], [0.0, 10.864, 0.0], [0.0, 0.0, 7.782]], "symbols": ["Si", "Si", "Si", "Ge", "Si", "Si", "Si", "Si", "Ge", "Si", "Si", "Si", "Ge", "Si", "Si", "Si", "Si", "Si", "Si", "Si", "Si", "Ge", "Ge", "Si", "Ge", "Si", "Ge", "Si", "Si", "Ge", "Si", "Si"], "positions_A": [[0.008, 0.01, 0.976], [-0.003, 1.342, 2.925], [1.92, 2.678, 2.946], [1.912, 4.02, 0.976], [0.003, 0.006, 4.86], [0.022, 1.331, 6.802], [1.9, 2.704, 6.78], [1.935, 4.045, 4.859], [-0.018, 5.465, 0.977], [0.024, 6.815, 2.923], [1.92, 8.163, 2.923], [1.918, 9.501, 0.983], [0.006, 5.444, 4.86], [-0.002, 6.831, 6.805], [1.902, 8.186, 6.807], [1.914, 9.506, 4.855], [3.835, -0.015, 0.996], [3.845, 1.337, 2.922], [5.763, 2.7, 2.922], [5.768, 4.052, 1.004], [3.839, -0.021, 4.841], [3.817, 1.322, 6.806], [5.782, 2.73, 6.806], [5.745, 4.071, 4.832], [3.857, 5.437, 0.999], [3.817, 6.795, 2.946], [5.762, 8.168, 2.926], [5.765, 9.527, 0.957], [3.834, 5.415, 4.839], [3.844, 6.809, 6.78], [5.781, 8.193, 6.804], [5.769, 9.531, 4.882]]}}, "superlattice_before_relaxing": {"cell_A": [[7.682, 0.0, 0.0], [0.0, 10.864, 0.0], [0.0, 0.0, 30.929]], "symbols": ["Si", "Si", "Si", "Si", "Si", "Si", "Si", "Si", "Si", "Si", "Si", "Si", "Si", "Si", "Si", "Si", "Si", "Si", "Si", "Si", "Si", "Si", "Si", "Si", "Si", "Si", "Si", "Si", "Si", "Si", "Si", "Si", "Si", "Si", "Si", "Si", "Si", "Si", "Si", "Si", "Si", "Si", "Si", "Si", "Si", "Si", "Si", "Si", "Si", "Si", "Si", "Si", "Si", "Si", "Si", "Si", "Si", "Si", "Si", "Si", "Si", "Si", "Si", "Si", "Si", "Si", "Si", "Ge", "Si", "Si", "Si", "Si", "Ge", "Si", "Si", "Si", "Ge", "Si", "Si", "Si", "Si", "Si", "Si", "Si", "Si", "Ge", "Ge", "Si", "Ge", "Si", "Ge", "Si", "Si", "Ge", "Si", "Si", "Si", "Si", "Si", "Ge", "Si", "Si", "Si", "Si", "Ge", "Si", "Si", "Si", "Ge", "Si", "Si", "Si", "Si", "Si", "Si", "Si", "Si", "Ge", "Ge", "Si", "Ge", "Si", "Ge", "Si", "Si", "Ge", "Si", "Si"], "positions_A": [[0.0, 0.0, 0.96], [0.0, 1.358, 2.881], [1.92, 2.716, 2.881], [1.92, 4.074, 0.96], [0.0, 0.0, 4.801], [0.0, 1.358, 6.722], [1.92, 2.716, 6.722], [1.92, 4.074, 4.801], [0.0, 0.0, 8.642], [0.0, 1.358, 10.563], [1.92, 2.716, 10.563], [1.92, 4.074, 8.642], [0.0, 0.0, 12.483], [0.0, 1.358, 14.404], [1.92, 2.716, 14.404], [1.92, 4.074, 12.483], [0.0, 5.432, 0.96], [0.0, 6.79, 2.881], [1.92, 8.148, 2.881], [1.92, 9.506, 0.96], [0.0, 5.432, 4.801], [0.0, 6.79, 6.722], [1.92, 8.148, 6.722], [1.92, 9.506, 4.801], [0.0, 5.432, 8.642], [0.0, 6.79, 10.563], [1.92, 8.148, 10.563], [1.92, 9.506, 8.642], [0.0, 5.432, 12.483], [0.0, 6.79, 14.404], [1.92, 8.148, 14.404], [1.92, 9.506, 12.483], [3.841, 0.0, 0.96], [3.841, 1.358, 2.881], [5.762, 2.716, 2.881], [5.762, 4.074, 0.96], [3.841, 0.0, 4.801], [3.841, 1.358, 6.722], [5.762, 2.716, 6.722], [5.762, 4.074, 4.801], [3.841, 0.0, 8.642], [3.841, 1.358, 10.563], [5.762, 2.716, 10.563], [5.762, 4.074, 8.642], [3.841, 0.0, 12.483], [3.841, 1.358, 14.404], [5.762, 2.716, 14.404], [5.762, 4.074, 12.483], [3.841, 5.432, 0.96], [3.841, 6.79, 2.881], [5.762, 8.148, 2.881], [5.762, 9.506, 0.96], [3.841, 5.432, 4.801], [3.841, 6.79, 6.722], [5.762, 8.148, 6.722], [5.762, 9.506, 4.801], [3.841, 5.432, 8.642], [3.841, 6.79, 10.563], [5.762, 8.148, 10.563], [5.762, 9.506, 8.642], [3.841, 5.432, 12.483], [3.841, 6.79, 14.404], [5.762, 8.148, 14.404], [5.762, 9.506, 12.483], [0.008, 0.01, 16.34], [7.679, 1.342, 18.289], [1.92, 2.678, 18.31], [1.912, 4.02, 16.34], [0.003, 0.006, 20.224], [0.022, 1.331, 22.166], [1.9, 2.704, 22.144], [1.935, 4.045, 20.223], [7.664, 5.465, 16.341], [0.024, 6.815, 18.287], [1.92, 8.163, 18.287], [1.918, 9.501, 16.347], [0.006, 5.444, 20.224], [7.68, 6.831, 22.169], [1.902, 8.186, 22.171], [1.914, 9.506, 20.219], [3.835, 10.849, 16.36], [3.845, 1.337, 18.286], [5.763, 2.7, 18.286], [5.768, 4.052, 16.368], [3.839, 10.843, 20.205], [3.817, 1.322, 22.17], [5.782, 2.73, 22.17], [5.745, 4.071, 20.196], [3.857, 5.437, 16.363], [3.817, 6.795, 18.31], [5.762, 8.168, 18.29], [5.765, 9.527, 16.321], [3.834, 5.415, 20.203], [3.844, 6.809, 22.144], [5.781, 8.193, 22.168], [5.769, 9.531, 20.246], [0.008, 0.01, 24.122], [7.679, 1.342, 26.072], [1.92, 2.678, 26.092], [1.912, 4.02, 24.122], [0.003, 0.006, 28.007], [0.022, 1.331, 29.948], [1.9, 2.704, 29.927], [1.935, 4.045, 28.005], [7.664, 5.465, 24.123], [0.024, 6.815, 26.069], [1.92, 8.163, 26.069], [1.918, 9.501, 24.129], [0.006, 5.444, 28.007], [7.68, 6.831, 29.952], [1.902, 8.186, 29.953], [1.914, 9.506, 28.002], [3.835, 10.849, 24.143], [3.845, 1.337, 26.068], [5.763, 2.7, 26.069], [5.768, 4.052, 24.15], [3.839, 10.843, 27.987], [3.817, 1.322, 29.952], [5.782, 2.73, 29.952], [5.745, 4.071, 27.978], [3.857, 5.437, 24.145], [3.817, 6.795, 26.093], [5.762, 8.168, 26.072], [5.765, 9.527, 24.103], [3.834, 5.415, 27.986], [3.844, 6.809, 29.927], [5.781, 8.193, 29.95], [5.769, 9.531, 28.028]]}, "superlattice_after_relaxing": {"cell_A": [[7.682, 0.0, 0.0], [0.0, 10.864, 0.0], [0.0, 0.0, 30.929]], "symbols": ["Si", "Si", "Si", "Si", "Si", "Si", "Si", "Si", "Si", "Si", "Si", "Si", "Si", "Si", "Si", "Si", "Si", "Si", "Si", "Si", "Si", "Si", "Si", "Si", "Si", "Si", "Si", "Si", "Si", "Si", "Si", "Si", "Si", "Si", "Si", "Si", "Si", "Si", "Si", "Si", "Si", "Si", "Si", "Si", "Si", "Si", "Si", "Si", "Si", "Si", "Si", "Si", "Si", "Si", "Si", "Si", "Si", "Si", "Si", "Si", "Si", "Si", "Si", "Si", "Si", "Si", "Si", "Ge", "Si", "Si", "Si", "Si", "Ge", "Si", "Si", "Si", "Ge", "Si", "Si", "Si", "Si", "Si", "Si", "Si", "Si", "Ge", "Ge", "Si", "Ge", "Si", "Ge", "Si", "Si", "Ge", "Si", "Si", "Si", "Si", "Si", "Ge", "Si", "Si", "Si", "Si", "Ge", "Si", "Si", "Si", "Ge", "Si", "Si", "Si", "Si", "Si", "Si", "Si", "Si", "Ge", "Ge", "Si", "Ge", "Si", "Ge", "Si", "Si", "Ge", "Si", "Si"], "positions_A": [[0.004, 0.005, 0.954], [0.001, 1.359, 2.878], [1.918, 2.716, 2.878], [1.912, 4.079, 0.96], [-0.0, 0.001, 4.799], [0.0, 1.358, 6.721], [1.921, 2.716, 6.719], [1.921, 4.074, 4.799], [0.0, 0.002, 8.644], [0.001, 1.364, 10.564], [1.921, 2.722, 10.558], [1.92, 4.076, 8.636], [-0.002, -0.003, 12.478], [-0.003, 1.342, 14.405], [1.92, 2.682, 14.371], [1.92, 4.078, 12.481], [0.003, 5.452, 0.97], [0.001, 6.794, 2.895], [1.918, 8.148, 2.886], [1.914, 9.5, 0.962], [-0.0, 5.429, 4.806], [0.0, 6.792, 6.721], [1.921, 8.151, 6.722], [1.922, 9.511, 4.802], [0.001, 5.433, 8.638], [0.001, 6.788, 10.556], [1.921, 8.146, 10.564], [1.921, 9.507, 8.645], [-0.001, 5.435, 12.478], [-0.003, 6.814, 14.378], [1.92, 8.162, 14.409], [1.921, 9.51, 12.482], [3.838, -0.025, 0.987], [3.841, 1.361, 2.883], [5.764, 2.717, 2.884], [5.769, 4.097, 0.983], [3.842, 0.005, 4.805], [3.841, 1.359, 6.726], [5.762, 2.716, 6.726], [5.761, 4.073, 4.806], [3.841, 0.002, 8.645], [3.841, 1.364, 10.563], [5.762, 2.721, 10.568], [5.762, 4.076, 8.644], [3.844, -0.003, 12.475], [3.844, 1.346, 14.398], [5.762, 2.705, 14.408], [5.762, 4.076, 12.492], [3.837, 5.422, 0.984], [3.84, 6.794, 2.888], [5.764, 8.148, 2.883], [5.769, 9.506, 0.963], [3.841, 5.433, 4.805], [3.841, 6.792, 6.722], [5.762, 8.15, 6.72], [5.761, 9.509, 4.8], [3.841, 5.432, 8.639], [3.841, 6.787, 10.559], [5.762, 8.143, 10.555], [5.762, 9.507, 8.64], [3.842, 5.435, 12.482], [3.845, 6.815, 14.382], [5.762, 8.17, 14.394], [5.762, 9.508, 12.467], [0.004, 0.005, 16.346], [7.678, 1.341, 18.292], [1.923, 2.676, 18.314], [1.922, 4.015, 16.342], [0.004, 0.005, 20.226], [0.023, 1.329, 22.166], [1.899, 2.705, 22.147], [1.935, 4.044, 20.225], [7.66, 5.445, 16.331], [0.023, 6.812, 18.273], [1.923, 8.163, 18.281], [1.924, 9.507, 16.345], [0.007, 5.447, 20.219], [7.679, 6.829, 22.17], [1.9, 8.185, 22.17], [1.912, 9.501, 20.218], [3.837, 10.873, 16.334], [3.845, 1.333, 18.284], [5.76, 2.699, 18.283], [5.76, 4.028, 16.346], [3.838, 10.838, 20.201], [3.816, 1.32, 22.166], [5.783, 2.73, 22.165], [5.746, 4.072, 20.19], [3.863, 5.448, 16.337], [3.818, 6.79, 18.302], [5.759, 8.169, 18.288], [5.759, 9.527, 16.317], [3.833, 5.414, 20.199], [3.844, 6.808, 22.142], [5.782, 8.192, 22.169], [5.771, 9.528, 20.246], [0.008, 0.009, 24.121], [7.678, 1.336, 26.072], [1.919, 2.67, 26.099], [1.912, 4.017, 24.129], [0.006, 0.009, 28.013], [0.026, 1.345, 29.947], [1.9, 2.738, 29.959], [1.936, 4.04, 28.009], [7.663, 5.465, 24.128], [0.024, 6.818, 26.076], [1.92, 8.166, 26.068], [1.917, 9.5, 24.126], [0.007, 5.441, 28.012], [7.683, 6.808, 29.977], [1.901, 8.174, 29.947], [1.913, 9.503, 28.003], [3.834, 10.847, 24.14], [3.845, 1.33, 26.069], [5.762, 2.695, 26.065], [5.768, 4.049, 24.149], [3.836, 10.845, 27.995], [3.812, 1.333, 29.958], [5.782, 2.74, 29.947], [5.744, 4.07, 27.969], [3.858, 5.438, 24.149], [3.816, 6.798, 26.098], [5.762, 8.174, 26.08], [5.765, 9.526, 24.105], [3.832, 5.413, 27.987], [3.841, 6.783, 29.949], [5.781, 8.172, 29.959], [5.769, 9.529, 28.045]]}, "run_times": ["r²SCAN+rVV10 relaxation of a strained layer in VASP, 2 runs (4 to 32 atoms): 40 to 1,089 s each on 16 vCPUs (AMD EPYC, Intel Xeon).", "r²SCAN and HSE06 levels of a strained layer in VASP, 2 runs (4 to 32 atoms): 31 to 1,033 s each on 16 vCPUs (AMD EPYC, Intel Xeon).", "r²SCAN levels of a strained layer, without and with spin–orbit coupling, in VASP, 2 runs (4 to 32 atoms): 21 to 288 s each on 16 vCPUs (AMD EPYC, Intel Xeon).", "r²SCAN relaxation of the superlattice in VASP (128 atoms): 1,062 s on 60 vCPUs (AMD EPYC)."]}